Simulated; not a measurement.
{"formula": "SiC", "crystal": "3C-SiC", "space_group": "F-43m", "property": "how much a point defect lowers the lattice thermal conductivity", "of": {"defect": "F between the atoms", "charge": -1, "unpaired_electrons": 0, "masses_amu": {"F": 19.0}, "1e20_per_cm3_as_percent_of_the_atoms": 0.1}, "series": ["Defects between the atoms in 3C-SiC, at a charge of −1, as scatterers of heat", "F between the atoms in 3C-SiC, at each charge, as a scatterer of heat", "F between the atoms in different crystals, at a charge of −1, as a scatterer of heat"], "method": {"programs": "VASP 6.6.1 for the forces, phono3py 4.13 for three-phonon scattering and the Boltzmann equation, FourPhonon 1.3 for four-phonon scattering, and our own scripts for the sum over the three lowest branches, isotope scattering (by Tamura's formula), relaxations, force constants and T-matrix", "steps": ["The defect's spin and starting structure were taken from a separate search of ours in VASP, among several structures. By that search's energies in r²SCAN, set against HSE06's band edges, this is its stable charge for Fermi levels from 1.15 to 2.23 eV above the valence-band top, in a gap of 2.23 eV.", "It was relaxed in r²SCAN in supercells of 64 and 216 sites, and from r²SCAN's structure in HSE06 and in PBEsol in 64, each at that method's own lattice constants, in a uniform background charge. Since one k-point can distort a defect in the small supercell, r²SCAN relaxed it there with 4 symmetric ones, and the force that one alone then leaves was taken out of the other two methods' relaxations. Its distances and stretching constants are given for the large supercell in r²SCAN, and for the small one in the other two.", "In each of those, force constants were calculated for the guest and its first neighbours, and for any far-moved or spin-bearing atoms and their neighbours, by moves of ±0.02 Å, with symmetry used for equivalent atoms. HSE06 and PBEsol take the change from the small supercell to the large one from r²SCAN. Further out, to about 8 Å, the change in the force constants comes from the defect's strain and the pure crystal's third-order constants.", "Each phonon's rate of scattering is the T-matrix's, which holds to all orders for one defect in an endless crystal (after Mingo and others, 2010). It's averaged over the defect's orientations, multiplied by the concentration, and added to the phonon's other rates. A rate that is given for a frequency is a weighted mean over the phonons within about 12% of it, each scaled to it as the fourth power (or within about 20% and as the square, for the pure crystal's). So near a sharp resonance it can be far from the rate at that very frequency. Mass and bonds interfere, so their separate parts don't add up to the whole. A resonance here is a frequency at which one scattering channel's phase shift rises through an odd multiple of π/2, where that channel scatters as strongly as it can. It may be sharp or very broad, and is counted only if the shift goes on by at least 0.1π before it falls back. The shifts are found with the crystal's spectrum smoothed over about 0.2% of its highest frequency, so a resonance that needs a sharper feature of that spectrum, such as a flat band's edge, isn't counted. In 200 tests on coarser grids of frequencies and wavevectors, 96% gave the same result within 3%. In the others the lowest resonance moved by up to 60%, or was found on only one grid.", "The pure crystal was relaxed in each method, at 0 K and with no thermal expansion. HSE06's was relaxed in r²SCAN with the hybrid's change in the forces and stress added, as found in a supercell of 64 atoms.", "Its harmonic force constants come from moving each atom by ±0.02 Å, in r²SCAN in a supercell of 216 atoms. HSE06's and PBEsol's are those, plus the method's own difference from r²SCAN in 64 atoms. Each supercell has one k-point, away from Γ, and a cutoff of 420 eV. The dipoles' long-range part has VASP's Born charges in PBEsol, and the electronic permittivity in r²SCAN from our DFT code. It's multiplied by 1.02 in HSE06 and 0.92 in PBEsol, as fitted to their distant force constants.", "Its third- and fourth-order constants were fitted to the forces in small, randomly shaken supercells, in r²SCAN and in PBEsol. HSE06 has no fit of its own. It takes r²SCAN's, with the third order multiplied by 1.02, the ratio of the two methods' cubic forces in one shaken supercell.", "The conductivity is the lattice's alone, with three-phonon, four-phonon and natural isotope scattering, and is a mean over directions unless one is named. Relaxation times were summed over a mesh of 29,791 wavevectors, except in the three lowest branches, which our own script summed over 6,000 distinct ones that crowd towards Γ. There the three- and four-phonon rates are interpolated, with the three-phonon ones near Γ calculated on meshes two and four times as fine. For longer waves than were calculated, both are taken to fall as the square of the frequency. What the full solution of the Boltzmann equation adds to the relaxation times' result was taken from a mesh of 9,261 wavevectors, and the tunnelling between branches was added."], "known_error": "This method missed our pass mark against measurements at 300 K. For 11 impurities that give few free carriers, r²SCAN's added thermal resistivity is typically off by a factor of 1.6, either way, where the mark was 1.5. The worst three are off by 2.5 to 3, and the conductivity itself typically by 22%. Of 21 pairs of their samples that differ clearly, 15 are in the right order. A twelfth impurity gave no result. No interstitial is in that check. It's much worse for dopants that give free carriers. For five in Si, 3C-SiC and GaN, the measured added resistivity is typically four times r²SCAN's, and can be far more, probably because the carriers' own scattering is left out. So these values aren't those of a crystal with that many free carriers. The change in the force constants is cut off beyond the nearest atoms, in every method alike. Against r²SCAN's own forces for a frozen sound wave, on ten dopants, that put the bonds' part of the scattering off by about 10% in the middle of the acoustic band, and by a typical factor of 1.5 (2.7 at worst) at the lowest frequencies tested, either way. Against published calculations of 12 defects, r²SCAN's added resistivity is within 40% for nine. For three shallow dopants it's about two to four times smaller than theirs, which we haven't explained."}, "results": {"r²SCAN": {"mean_conductivity_at_300_K_without_free_carriers_W_per_m_K": {"pure": 477, "1e17 per cm³": 477, "1e18 per cm³": 472, "1e19 per cm³": 434, "1e20 per cm³": 289, "1e21 per cm³": 124}, "defects_per_cm3_that_lower_it_by": {"a tenth": 1.1e+19, "half": 1.9e+20}, "with_1e20_defects_per_cm3": {"fall_at_300_K_percent": 39, "added_thermal_resistivity_at_300_K_m_K_per_kW": 1.4, "conductivity_at_300_K_with_part_of_the_scattering_W_per_m_K": {"the change of the bonds alone, as if the guest had no mass": 338}, "other_conductivities_W_per_m_K": {"at 200 K": {"pure": 921, "with_defects": 464}, "at 400 K": {"pure": 317, "with_defects": 213}, "at 600 K": {"pure": 190, "with_defects": 143}, "with boundaries that limit free paths to 20 nm, at 300 K": {"pure": 37.9, "with_defects": 31.1}, "with boundaries that limit free paths to 100 nm, at 300 K": {"pure": 115, "with_defects": 74.3}, "with boundaries that limit free paths to 1000 nm, at 300 K": {"pure": 282, "with_defects": 153}}, "below_which_half_of_the_heat_is_carried_by_relaxation_times_at_300_K": {"frequency_THz": {"pure": 5.7}, "free_path_nm": {"pure": 470}}, "mean_scattering_rates_of_phonons_at_300_K_per_ns": {"2 THz": {"by_the_defects": 0.14, "by_their_bonds_alone": 0.1, "in_the_pure_crystal": 1.9}, "3 THz": {"by_the_defects": 0.74, "by_their_bonds_alone": 0.56, "in_the_pure_crystal": 9.2}, "4 THz": {"by_the_defects": 2.5, "by_their_bonds_alone": 1.9, "in_the_pure_crystal": 8.1}, "6 THz": {"by_the_defects": 15, "by_their_bonds_alone": 9.5, "in_the_pure_crystal": 25}, "8 THz": {"by_the_defects": 68, "by_their_bonds_alone": 32, "in_the_pure_crystal": 28}, "12 THz": {"by_the_defects": 100, "by_their_bonds_alone": 33, "in_the_pure_crystal": 100}}}, "lowest_resonance": {"frequency_THz": 13}, "the_guest's_neighbours": [{"to": "4 Si", "distance_Å": 1.89, "stretching_constant_eV_per_Å2": 0.9}, {"to": "6 C", "distance_Å": 2.28, "stretching_constant_eV_per_Å2": 8.1}], "principal_stiffnesses_against_moving_that_atom_alone_eV_per_Å2": {"F": [14.8, 14.8, 14.8]}}, "HSE06": {"mean_conductivity_at_300_K_without_free_carriers_W_per_m_K": {"pure": 517, "1e17 per cm³": 516, "1e18 per cm³": 511, "1e19 per cm³": 468, "1e20 per cm³": 306, "1e21 per cm³": 129}, "defects_per_cm3_that_lower_it_by": {"a tenth": 1.1e+19, "half": 1.7e+20}, "with_1e20_defects_per_cm3": {"fall_at_300_K_percent": 41, "added_thermal_resistivity_at_300_K_m_K_per_kW": 1.3, "conductivity_at_300_K_with_part_of_the_scattering_W_per_m_K": {"the change of the bonds alone, as if the guest had no mass": 362}, "other_conductivities_W_per_m_K": {"at 200 K": {"pure": 986, "with_defects": 486}, "at 400 K": {"pure": 344, "with_defects": 227}, "at 600 K": {"pure": 207, "with_defects": 153}, "with boundaries that limit free paths to 20 nm, at 300 K": {"pure": 39.1, "with_defects": 32.1}, "with boundaries that limit free paths to 100 nm, at 300 K": {"pure": 121, "with_defects": 77.7}, "with boundaries that limit free paths to 1000 nm, at 300 K": {"pure": 305, "with_defects": 162}}, "below_which_half_of_the_heat_is_carried_by_relaxation_times_at_300_K": {"frequency_THz": {"pure": 5.8}, "free_path_nm": {"pure": 510}}, "mean_scattering_rates_of_phonons_at_300_K_per_ns": {"2 THz": {"by_the_defects": 0.13, "by_their_bonds_alone": 0.1, "in_the_pure_crystal": 1.9}, "3 THz": {"by_the_defects": 0.73, "by_their_bonds_alone": 0.54, "in_the_pure_crystal": 8.5}, "4 THz": {"by_the_defects": 2.5, "by_their_bonds_alone": 1.8, "in_the_pure_crystal": 7.4}, "6 THz": {"by_the_defects": 15, "by_their_bonds_alone": 9.2, "in_the_pure_crystal": 22}, "8 THz": {"by_the_defects": 65, "by_their_bonds_alone": 32, "in_the_pure_crystal": 28}, "12 THz": {"by_the_defects": 99, "by_their_bonds_alone": 31, "in_the_pure_crystal": 91}}}, "lowest_resonance": {"frequency_THz": 13}, "the_guest's_neighbours": [{"to": "4 Si", "distance_Å": 1.89, "stretching_constant_eV_per_Å2": 0.9}, {"to": "6 C", "distance_Å": 2.27, "stretching_constant_eV_per_Å2": 8.2}], "principal_stiffnesses_against_moving_that_atom_alone_eV_per_Å2": {"F": [14.8, 14.8, 14.8]}}, "PBEsol": {"mean_conductivity_at_300_K_without_free_carriers_W_per_m_K": {"pure": 463, "1e17 per cm³": 462, "1e18 per cm³": 458, "1e19 per cm³": 421, "1e20 per cm³": 276, "1e21 per cm³": 115}, "defects_per_cm3_that_lower_it_by": {"a tenth": 1.1e+19, "half": 1.8e+20}, "with_1e20_defects_per_cm3": {"fall_at_300_K_percent": 40, "added_thermal_resistivity_at_300_K_m_K_per_kW": 1.5, "conductivity_at_300_K_with_part_of_the_scattering_W_per_m_K": {"the change of the bonds alone, as if the guest had no mass": 325}, "other_conductivities_W_per_m_K": {"at 200 K": {"pure": 892, "with_defects": 441}, "at 400 K": {"pure": 306, "with_defects": 204}, "at 600 K": {"pure": 182, "with_defects": 137}, "with boundaries that limit free paths to 20 nm, at 300 K": {"pure": 37.5, "with_defects": 31.0}, "with boundaries that limit free paths to 100 nm, at 300 K": {"pure": 113, "with_defects": 74.1}, "with boundaries that limit free paths to 1000 nm, at 300 K": {"pure": 279, "with_defects": 152}}, "below_which_half_of_the_heat_is_carried_by_relaxation_times_at_300_K": {"frequency_THz": {"pure": 5.5}, "free_path_nm": {"pure": 510}}, "mean_scattering_rates_of_phonons_at_300_K_per_ns": {"2 THz": {"by_the_defects": 0.16, "by_their_bonds_alone": 0.13, "in_the_pure_crystal": 2.6}, "3 THz": {"by_the_defects": 0.89, "by_their_bonds_alone": 0.68, "in_the_pure_crystal": 8.7}, "4 THz": {"by_the_defects": 3.1, "by_their_bonds_alone": 2.3, "in_the_pure_crystal": 7.2}, "6 THz": {"by_the_defects": 19, "by_their_bonds_alone": 11, "in_the_pure_crystal": 25}, "8 THz": {"by_the_defects": 76, "by_their_bonds_alone": 40, "in_the_pure_crystal": 32}, "12 THz": {"by_the_defects": 110, "by_their_bonds_alone": 26, "in_the_pure_crystal": 100}}}, "lowest_resonance": {"frequency_THz": 12}, "the_guest's_neighbours": [{"to": "4 Si", "distance_Å": 1.9, "stretching_constant_eV_per_Å2": 1.4}, {"to": "6 C", "distance_Å": 2.28, "stretching_constant_eV_per_Å2": 7.5}], "principal_stiffnesses_against_moving_that_atom_alone_eV_per_Å2": {"F": [14.0, 14.0, 14.0]}}}, "agreement": "At 300 K, 1e20 of these defects per cm³ lower the mean conductivity by 39% in r²SCAN, 41% in HSE06 and 40% in PBEsol. So the methods agree closely on the added resistivity, whose largest value is 1.09 times the smallest. The lowest resonance is at 13 THz in r²SCAN, 13 THz in HSE06 and 12 THz in PBEsol.", "structure": {"host": {"cell_in_Å": {"r²SCAN": {"a": 4.354}, "HSE06": {"a": 4.344}, "PBEsol": {"a": 4.358}}, "sites_in_r²SCAN": [["Si", "4a", 0.0, 0.0, 0.0], ["C", "4c", 0.25, 0.25, 0.25]], "starting_structure": "a measured one from the Crystallography Open Database"}, "the_guest's_place_in_r²SCAN_as_fractions_of_the_cell": [0.25, 0.25, 0.75], "nearby_atoms_in_r²SCAN_in_Å_from_the_guest_with_x_along_a_and_y_in_the_plane_of_a_and_b": [["F", 0.0, 0.0, 0.0], ["Si", -1.09, -1.09, 1.09], ["Si", 1.09, 1.09, 1.09], ["Si", -1.09, 1.09, -1.09], ["Si", 1.09, -1.09, -1.09], ["C", 0.0, 0.0, 2.28], ["C", -2.28, 0.0, 0.0], ["C", 0.0, 2.28, 0.0], ["C", 0.0, -2.28, 0.0], ["C", 2.28, 0.0, 0.0], ["C", 0.0, 0.0, -2.28]]}, "notes": {"on all the methods": ["These values are for this defect alone, spread at random, with no clusters or precipitates. The higher concentrations may be far more than the crystal can dissolve.", "A charged defect comes with free carriers or with other defects that balance its charge, and their own scattering is left out, as is any heat that carriers conduct. For a shallow dopant, the free carriers can scatter more than the dopant does.", "The charge's pull on the ions is included only within the supercell. In 16 tests in r²SCAN, carrying it on to 11 Å by Coulomb's law typically raised the added resistivity by about 10% (from −4 to +21%), so it's probably a little low here, unless other charges screen that pull. The rates at the lowest frequencies typically rose by half, and at most nearly threefold, while some others fell. In 56 more tests it moved the lowest resonance by over 10% in about a tenth, and at most by a factor of two.", "Spin–orbit coupling is left out.", "In r²SCAN, the added resistivity at 1e20 per cm³ changes by 4% without the finest mesh of wavevectors, by relaxation times.", "The pure crystal's own force constants and scattering rates were calculated once beforehand, in 93 core-hours, which the runs below leave out.", "VASP prints its BRMIX warning once in a charged cell's first, rough run, since that starts from neutral atoms' density. That one is harmless."]}, "run_times": ["r²SCAN relaxation in VASP, 2 runs (65 to 217 atoms): 252 to 520 s each on 32 vCPUs (AMD EPYC).", "r²SCAN relaxation in VASP (65 atoms): 38 s on 16 vCPUs (Intel Xeon).", "r²SCAN force constants in VASP (65 atoms): 475 s on 16 vCPUs (AMD EPYC).", "the change in the force constants, and the supercell's stability, 4 runs: 1 to 2 s each on 4 vCPUs (AMD EPYC, Intel Xeon).", "r²SCAN force constants in VASP, 3 runs (217 atoms): 716 to 1,442 s each on 32 vCPUs (AMD EPYC, Intel Xeon).", "the T-matrix, and the Boltzmann equation in phono3py, 3 runs: 292 to 421 s each on 16 vCPUs (AMD EPYC, Intel Xeon).", "the scattering's phase shifts, for any resonances, 3 runs: 74 to 86 s each on 16 vCPUs (AMD EPYC, Intel Xeon).", "HSE06 relaxation in VASP (65 atoms): 223 s on 16 vCPUs (AMD EPYC).", "HSE06 force constants in VASP (65 atoms): 818 s on 16 vCPUs (AMD EPYC).", "PBEsol relaxation in VASP (65 atoms): 56 s on 16 vCPUs (AMD EPYC).", "PBEsol force constants in VASP (65 atoms): 225 s on 16 vCPUs (AMD EPYC)."]}